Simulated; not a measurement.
{"formula": "Ca5Ag2Bi5", "space_group": "C2/m", "property": "relaxed structure and formation energy", "method": {"name": "r²SCAN+rVV10", "program": "our DFT code"}, "notes": ["A learned potential took the relaxation's first steps, and DFT finished it. No distortion of lower symmetry was looked for, except any that an order of spins or orbitals brings, so the crystal may be unstable against one.", "The hull is built from a list of measured and predicted phases of these elements, in the same method. Most of those were relaxed by a learned potential and then loosely by DFT, which in a few left the potential's cell as it was.", "In our tests the cohesive energies of 22 transition metals missed by 0.4 eV per atom on average, and a compound carries its elements' errors in proportion.", "Without spin–orbit coupling, which lowers free atoms of Tl, Pb, Bi and Po, the cohesive energy is too high.", "The states at the Fermi level are averaged over about 0.1 eV.", "A label such as Ca1 counts that element's sites, in the structure's order.", "The formation energy is relative to fcc Ca, fcc Ag and rhombohedral Bi.", "Our list of phases has no other structure of this formula, so none was compared."], "values": {"formation_energy_eV_per_atom": -0.741, "energy_above_hull_meV_per_atom": 53, "cohesive_energy_eV_per_atom": 3.25, "band_gap_eV": 0.0, "states_at_fermi_level_per_eV_per_atom": 0.28, "unenhanced_sommerfeld_coefficient_mJ_per_K2_per_mol_of_atoms": 0.66, "density_g_per_cm3": 6.93, "volume_Å3_per_atom": 29.16, "magnetic_order": "none", "formation_energy_with_spin_orbit_eV_per_atom": -0.721, "band_gap_with_spin_orbit_eV": 0.0, "states_at_fermi_level_with_spin_orbit_per_eV_per_atom": 0.25, "dimensions_of_bonding": 3, "is_polar": false, "nearest_neighbours_Å": {"Ag–Bi": 2.83, "Ca–Ag": 3.06, "Bi–Bi": 3.16, "Ca–Bi": 3.19}, "neighbours": {"Ca1": "4 Ag at 3.06 Å, 6 Bi (4 at 3.34 and 2 at 3.51 Å) and 2 Ca at 3.90 Å", "Ca2": "7 Bi at 3.19 to 3.55 Å, 3 Ag (2 at 3.52 and 1 at 3.80 Å) and 2 Ca at 3.76 and 3.90 Å", "Ca3": "1 Ag at 3.21 Å, 7 Bi (5 at 3.32 to 3.34 and 2 at 3.75 Å) and 4 Ca (1 at 3.76, 1 at 4.08 and 2 at 4.13 Å)", "Ag": "4 Bi (2 at 2.83, 1 at 2.88 and 1 at 3.36 Å) and 6 Ca at 3.06 to 3.80 Å", "Bi1": "2 Bi at 3.16 Å (180° apart) and 8 Ca (4 at 3.48 and 4 at 3.75 Å)", "Bi2": "2 Ag at 2.83 Å (110° apart), 1 Bi at 3.16 Å and 6 Ca at 3.19 to 3.51 Å", "Bi3": "2 Ag at 2.88 and 3.36 Å and 7 Ca at 3.32 to 3.55 Å"}, "shortest_distances_of_other_pairs_Å": {"Ag–Ag": 3.99}, "lowest_mixture_of_other_formulas": [{"formula": "CaAgBi", "space_group": "P6_3mc", "share_of_atoms": 0.5, "formation_energy_eV_per_atom": -0.65, "structure_is_from": "the Materials Project"}, {"formula": "Ca11Bi10", "space_group": "I4/mmm", "share_of_atoms": 0.438, "formation_energy_eV_per_atom": -0.98, "structure_is_from": "the Materials Project"}, {"formula": "CaBi2", "space_group": "Cmcm", "share_of_atoms": 0.062, "formation_energy_eV_per_atom": -0.641, "structure_is_from": "the Materials Project"}], "energy_above_that_mixture_meV_per_atom": 53}, "structure": {"cell": {"a": 16.623, "b": 4.64, "c": 11.731, "beta": 129.34}, "sites": [["Ca", "2a", 0, 0, 0], ["Ca", "4i", 0.1058, 0, 0.4071], ["Ca", "4i", 0.1847, 0, 0.8146], ["Ag", "4i", 0.3675, 0, 0.7927], ["Bi", "2d", 0, 0.5, 0.5], ["Bi", "4i", 0.2581, 0, 0.3293], ["Bi", "4i", 0.4285, 0, 0.1256]], "relaxed_in": "r²SCAN+rVV10", "before_relaxation": {"source": "a calculated one from the Alexandria database", "space_group": "C2/m", "cell": {"a": 16.852, "b": 4.708, "c": 11.816, "beta": 129.19}, "sites": [["Ca", "2a", 0, 0, 0], ["Ca", "4i", 0.1064, 0, 0.4068], ["Ca", "4i", 0.1848, 0, 0.815], ["Ag", "4i", 0.3672, 0, 0.7932], ["Bi", "2d", 0, 0.5, 0.5], ["Bi", "4i", 0.2591, 0, 0.329], ["Bi", "4i", 0.4295, 0, 0.1283]]}}, "notes_on_the_results": {"notes": ["The values with spin–orbit coupling rest on a further run, with no atom moved. All the others leave it out. In our tests on six compounds, our DFT code and VASP differed by 0.01 eV per atom on average in the coupling's effect on the formation energy. The coupling's change in the states at the Fermi level is only rough, above all near a band's edge, since its tetrahedra aren't corrected for the bands' curvature.", "No moments survive from a start with parallel spins."], "on_the_method": {"known_error": "On compounds with a large volume per atom in our tests, it missed measured formation enthalpies by 0.06 eV per atom and volumes by 1.7% on average. Its competing phases and elements may have used any of our builds. Put on one zero, their energies agreed within 0.13 meV per atom in nine of ten, but about one magnetic run in fifty ended in another state."}}, "run_times": {"relaxation_and_ground_state": ["The learned potential PET-MAD, first guess at the structure, which DFT may not use (12 atoms): 11 s on 4 vCPUs (Intel Xeon).", "Our DFT code, r²SCAN+rVV10 single point (12 atoms, 30 k-points, spin-polarised): 23 s on 4 vCPUs (Intel Xeon).", "Our DFT code, r²SCAN+rVV10 single point, 3 runs (12 atoms): from 5 s (108 k-points, light settings) to 22 s (300 k-points) on 16 vCPUs, summing to 39 s.", "Our DFT code, r²SCAN+rVV10 relaxation (12 atoms, 120 k-points, 7 steps): 12 s on 16 vCPUs (AMD EPYC).", "Our DFT code, r²SCAN+rVV10 single point with band energies (12 atoms, 135 k-points, bands at 182 k-points): 68 s on 16 vCPUs (Intel Xeon).", "Our DFT code, r²SCAN+rVV10 single point with density of states (12 atoms, 81 k-points, 648-point k-mesh for the density of states): 18 s on 16 vCPUs (Intel Xeon).", "Our DFT code, r²SCAN+rVV10+SOC single point with density of states (12 atoms, 81 k-points, 648-point k-mesh for the density of states): 44 s on 16 vCPUs (AMD EPYC).", "Together these used 51 vCPU-minutes."]}}